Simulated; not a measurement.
{"formula": "Fr2CdZn3F12", "space_group": "R-3m", "property": "electric field gradients and quadrupole couplings", "method": {"name": "r²SCAN", "program": "dft", "known_error": "In our tests on 74 crystals, none a known magnet or with a U, 83 quadrupole couplings lay typically 10% from the measured ones, but small ones can be far off, and in four salts with nearly degenerate d orbitals Fe's Mössbauer splittings were mostly 1.6 to 3 times too large."}, "notes": ["The gradients are for atoms at rest. Vzz is the tensor's principal value of largest size. A coupling is the size of eQVzz/h, for the isotope's tabulated quadrupole moment Q (Stone, IAEA, INDC(NDS)-0833, 2021). A site's number counts its element's sites in the structure's order.", "We haven't compared a gradient at Fr with measurement, so the known error doesn't cover it.", "The gradients are those of the magnetic state, whose order, uneven filling of the orbitals or slight distortion can give a site a gradient or an asymmetry that the structure's symmetry forbids. Where it makes a site's atoms differ, the largest is given. An NQR line leaves out the hyperfine field of that order, which would split it.", "The values leave out spin–orbit coupling.", "The remaining notes are on the crystal's structure and ground state.", "Nearly all the compounds of Fr from which the hull is built are copies of like elements' compounds, so a missing competing phase is likelier than usual.", "Without a U, r²SCAN can turn an insulating oxide or halide with moments into a metal.", "r²SCAN can give a metal moments that are too large, or that the real one lacks, and can choose the wrong order."], "caution": "Some of these results are doubtful; see the notes after them.", "structure": {"cell": {"a": 7.427, "c": 18.409}, "sites": [["Fr", "6c", 0, 0, 0.3833], ["Cd", "3a", 0, 0, 0], ["Zn", "9d", 0.5, 0, 0.5], ["F", "18h", 0.1278, 0.8722, 0.1786], ["F", "18h", 0.1449, 0.8551, 0.9374]], "relaxed_in": "r²SCAN", "starting_structure": "a guess, made by putting other elements into another crystal's structure, with its cell estimated from like compounds, by learned potentials and a fit to DFT's volumes"}, "values": {"sites": {"Fr": {"Vzz_1e21_V_per_m2": -1.69, "asymmetry": 0.0}, "Cd": {"Vzz_1e21_V_per_m2": 2.0, "asymmetry": 0.0}, "Zn": {"Vzz_1e21_V_per_m2": -0.7, "asymmetry": 0.27, "Vzz_axis": "at 63° to its shortest bond (to F)", "isotope": "67Zn", "quadrupole_coupling_size_MHz": 2.06, "highest_NQR_line_MHz": 0.609}, "F1": {"Vzz_1e21_V_per_m2": 15.2, "asymmetry": 0.17}, "F2": {"Vzz_1e21_V_per_m2": 12.8, "asymmetry": 0.28}}}, "ground_state": {"method": "r²SCAN", "program": "dft", "energy_above_hull_meV_per_atom": 0, "magnetic_order": "ferromagnetic", "kind_of_order_is_decided_in_this_method": false}, "notes_on_the_results": {"notes": ["At Zn, a coarser mesh of k-points changes the gradient by 6%.", "At Fr, Cd, F1 and F2, a coarser mesh of k-points may change the gradient by up to a quarter, or by 0.04 × 10²¹ V/m² where it is small.", "The remaining notes are on the crystal's structure and ground state.", "The magnetic order is undecided, since the lowest states are too close to rank with confidence.", "The ground state's Fermi level lies about 0.6 eV below a gap of about 4.9 eV, with 2 holes between them for every 18 atoms."]}, "run_times": {"this_property": ["r²SCAN single point with electric field gradients, 2 runs (18 atoms, spin-polarised): 28 s (7×7×7 k-mesh) and 35 s (9×9×9 k-mesh) on 16 vCPUs (AMD EPYC)."]}}